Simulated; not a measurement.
{"formula": "AlSb", "space_group": "F-43m", "property": "effective masses", "method": {"name": "r²SCAN+rVV10 without spin–orbit coupling or phonons, as the bare bands' conductivity masses, averaged over each edge's carriers at 300 K", "program": "The DFT code and BoltzTraP2 26.3.1", "known_error": "In our tests against HSE06 with spin–orbit coupling, r²SCAN's mean masses were 8% off for the electrons of 12 semiconductors and 13% off for the holes of nine, which were mostly too light."}, "notes": ["The distance to the next band is the least at one k-point, among the states within 0.1 eV of the edge.", "Spin–orbit coupling on its heavy atoms can change the masses markedly.", "Spin–orbit coupling splits a degenerate valence top, and in our tests on nine cubic crystals made the holes' density-of-states mass 1.8 times lighter.", "Coordinates of k are in the reciprocal axes of the conventional cell.", "The remaining notes are on the crystal's structure and ground state.", "The gap in r²SCAN+rVV10 is typically 20 to 30% too narrow, by our tests.", "With spin–orbit coupling a gap in r²SCAN+rVV10 is usually too narrow, so it needn't be nearer the real one than the gap without."], "values": {"electron_mass_mₑ": 0.35, "electron_density_of_states_mass_mₑ": 1.4, "effective_density_of_conduction_states_at_300_K_per_cm3": 4.1e+19, "conduction_bottom_at": "near k = (0.89, 0, 0)", "distance_to_the_next_conduction_band_eV": 0.24, "hole_mass_mₑ": 0.38, "hole_density_of_states_mass_mₑ": 1.4, "effective_density_of_valence_states_at_300_K_per_cm3": 4.1e+19, "valence_top_at": "Γ", "distance_to_the_next_valence_band_eV": 0.0}, "measured": ["Measured: electron mass 0.3 m_e (optical).", "Measured: electron mass 0.3 m_e (mean value).", "Measured: electron mass 0.39 m_e (zincblende, X minimum).", "Measured: hole mass 0.4 m_e (zincblende, 300 K).", "Measured: hole mass 0.4 m_e."], "structure": {"cell": {"a": 6.159}, "sites": [["Al", "4a", 0, 0, 0], ["Sb", "4c", 0.25, 0.25, 0.25]], "relaxed_in": "r²SCAN+rVV10", "starting_structure": "a measured one from the Crystallography Open Database"}, "ground_state": {"method": "r²SCAN+rVV10", "program": "dft", "energy_above_hull_meV_per_atom": 0, "magnetic_order": "none"}, "notes_on_the_results": {"notes": ["Three bands meet at the valence top."]}, "run_times": {"this_property": ["r²SCAN+rVV10 single point with band energies, 7 runs (2 atoms, 6×6×6 k-mesh): from 2 s (bands at 45 k-points) to 9 s (bands at 320 k-points) on 4 vCPUs, summing to 35 s.", "BoltzTraP2, band interpolation and Boltzmann transport (2 atoms, 5 bands, 668 irreducible k-points): 45 s on 4 vCPUs (AMD EPYC).", "Together these used 5.3 vCPU-minutes."]}}